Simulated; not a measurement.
{"material": "amorphous Co₇₁B₁₆Nb₁₃", "nominal_atomic_percent": {"B": 16.0, "Co": 71.0, "Nb": 13.0}, "how_its_cells_were_made": "The learned potential PET-OMat-S 1.0 cooled 4 melts of about 100 atoms (starting temperature 3100 to 3700 K) at 85 to 100 K/ps, with its pressure corrected to DFT's, to 45% of their starting temperature, and then to 300 K in a few ps. VASP, in r²SCAN at one k-point, with collinear spin from a ferromagnetic start, then relaxed each glass's atoms and volume at 0 K. So fast a quench leaves more disorder than a real glass has, and the composition may really crystallise or unmix.", "cell": "Number 2 of 4. One cell's values scatter about the glass's.", "atoms_in_the_cell": {"B": 16, "Co": 71, "Nb": 13}, "structure": {"method": "A learned potential's quench, relaxed in r²SCAN by VASP.", "cubic_cell_side_angstrom": 10.264, "positions_angstrom": {"B": [[9.44, 5.33, 3.73], [0.5, 3.56, 1.34], [0.05, 1.57, 3.66], [5.68, 2.9, 0.48], [6.45, 6.03, 1.42], [8.59, 2.64, 10.07], [1.06, 10.2, 6.27], [9.71, 9.16, 9.36], [7.94, 10.0, 8.66], [8.61, 5.04, 7.21], [0.82, 8.71, 2.4], [6.49, 2.64, 7.66], [4.84, 9.32, 1.37], [2.65, 2.73, 6.04], [1.7, 6.34, 7.6], [7.8, 6.49, 0.43]], "Co": [[1.45, 0.38, 2.64], [3.38, 4.74, 5.77], [6.49, 0.04, 2.73], [3.47, 6.94, 6.57], [5.97, 6.72, 9.83], [9.89, 3.47, 3.19], [1.34, 10.13, 8.53], [4.67, 2.48, 9.01], [7.36, 8.72, 7.05], [3.82, 0.61, 2.65], [0.84, 9.2, 4.42], [7.34, 2.19, 1.39], [8.19, 1.83, 3.54], [8.01, 1.12, 7.06], [1.03, 5.66, 9.5], [4.03, 6.78, 4.4], [1.42, 3.81, 4.83], [1.77, 2.64, 2.64], [8.88, 5.4, 9.28], [5.8, 2.24, 3.21], [4.93, 8.73, 3.38], [10.04, 7.3, 3.48], [5.99, 6.43, 5.81], [3.42, 9.0, 7.81], [8.11, 10.12, 0.57], [3.94, 2.69, 1.58], [0.45, 9.85, 0.66], [3.33, 6.43, 8.8], [4.07, 8.14, 10.05], [1.73, 1.28, 4.91], [7.18, 10.24, 5.07], [2.44, 6.56, 0.85], [5.86, 4.25, 2.09], [9.54, 1.06, 9.28], [4.82, 0.77, 4.9], [6.07, 6.23, 3.48], [4.58, 7.01, 1.81], [6.69, 4.07, 9.29], [5.35, 7.74, 7.86], [5.43, 0.91, 0.74], [9.56, 0.63, 5.25], [8.57, 3.19, 8.09], [2.71, 9.06, 1.41], [5.0, 5.14, 7.75], [0.15, 3.42, 9.62], [9.64, 9.73, 7.38], [7.16, 6.28, 7.83], [0.81, 5.34, 2.35], [6.68, 2.25, 5.41], [8.02, 7.98, 9.4], [5.32, 8.67, 5.73], [3.03, 1.14, 7.25], [8.17, 6.55, 2.57], [4.68, 2.87, 6.56], [0.28, 4.73, 7.29], [2.24, 7.44, 3.07], [7.05, 1.53, 9.31], [8.46, 6.12, 5.43], [5.34, 4.31, 4.59], [1.36, 8.3, 6.77], [1.65, 8.08, 9.41], [9.21, 8.43, 5.49], [6.87, 4.3, 6.5], [2.22, 4.12, 0.58], [9.78, 1.76, 1.43], [6.07, 9.33, 9.58], [7.25, 8.09, 4.22], [7.59, 4.29, 3.85], [3.7, 0.16, 9.62], [3.63, 2.67, 4.2], [6.78, 8.23, 1.49]], "Nb": [[1.17, 6.32, 5.22], [3.22, 4.9, 2.94], [0.57, 2.02, 7.29], [9.73, 7.18, 7.77], [5.53, 0.4, 7.42], [9.02, 9.73, 2.89], [2.57, 3.88, 8.16], [9.96, 7.38, 0.76], [3.05, 9.26, 5.12], [9.16, 3.33, 5.53], [1.86, 1.67, 0.03], [4.45, 4.91, 0.15], [8.53, 4.43, 1.34]]}}, "density": {"method": "The volume that VASP's r²SCAN gave after the learned potential's quench.", "known_error": "Against 31 measured amorphous metals it was 3% high on average, and its root-mean-square error in a change was 9%.", "g_per_cm3": 8.55}}